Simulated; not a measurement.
{"formula": "AgSnSeF", "space_group": "P4/nmm", "property": "spin–orbit splittings at the band edges", "method": {"name": "r²SCAN with spin–orbit coupling", "program": "dft", "known_error": "In our tests on 11 semiconductors with no atom heavier than tellurium, r²SCAN's split-off energies were typically 5% under the measured ones (in Carrier and Wei, arXiv:cond-mat/0403409), while its gaps are usually too narrow, and its spin splittings have had only one test against measurement (Sakano et al., arXiv:1205.3005)."}, "notes": ["The bands, and so the gap, were made self-consistent with spin–orbit coupling, with no atom moved.", "The crystal has an inversion, which with time reversal keeps every level twofold, so no band's spins are split.", "Coordinates of k are in the reciprocal axes of the conventional cell.", "The remaining notes are on the crystal's structure and ground state.", "r²SCAN puts Cu's and Ag's filled d levels too high, so such a compound's gap is typically 0.6 to 1.1 eV too narrow, and can close."], "structure": {"origin_choice": 2, "cell": {"a": 4.059, "c": 9.476}, "sites": [["Ag", "2a", 0.75, 0.25, 0], ["Sn", "2c", 0.25, 0.25, 0.3452], ["Se", "2c", 0.25, 0.25, 0.7984], ["F", "2b", 0.75, 0.25, 0.5]], "relaxed_in": "r²SCAN", "starting_structure": "a calculated one from the Open Quantum Materials Database"}, "values": {"r²SCAN_gap_without_the_coupling_eV": 1.22, "r²SCAN_gap_with_the_coupling_eV": 1.2, "valence_top_at": "near k = (0.19, 0.19, 0.21)", "conduction_bottom_at": "Γ", "valence_spin_splitting_meV": 0, "valence_spin_splitting_coefficient_α_eV_Å": 0, "conduction_spin_splitting_meV": 0, "conduction_spin_splitting_coefficient_α_eV_Å": 0}, "ground_state": {"method": "r²SCAN", "program": "dft", "energy_above_hull_meV_per_atom": 88, "magnetic_order": "none"}, "notes_on_the_results": {"notes": ["Without the coupling, neither edge is a threefold level that lies clear of the other bands, so no split-off energy is given."]}, "run_times": {"this_property": ["r²SCAN+SOC single point with band energies (8 atoms, 64 k-points, with a search for the band edges over many further k-points): 9 s on 16 vCPUs (AMD EPYC)."]}}